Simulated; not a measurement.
{"formula": "InSb", "space_group": "P6_3mc", "property": "shifts of the vibrations at Γ with pressure", "method": {"name": "harmonic modes at Γ, from force constants by displacements in r²SCAN+rVV10, in cells with 1% less and more volume, with the shape and atoms relaxed", "program": "The DFT code, with our own scripts for the modes and their slopes", "known_error": "In our tests on 14 insulators without moments, half of 62 measured slopes, all under 10 cm⁻¹ per GPa, were met within 0.4, and nine in ten within 1.1."}, "notes": ["A Grüneisen parameter is −d ln ν/d ln V, and a slope is that times the frequency over the bulk modulus, both at zero pressure and 0 K.", "Under 50 cm⁻¹ neither a Grüneisen parameter nor a slope counts as a value, since a small error in the forces can change them much.", "In our tests, two codes' Grüneisen parameters differed by up to 0.15 for lines above 170 cm⁻¹, and mostly by up to 0.4 for those from 90 to 150, and none under 90 was compared. For a line near 90 cm⁻¹ that pressure softens fast, they were −5.9 and −4.4.", "Polar modes are taken at their transverse frequencies.", "The values leave out spin–orbit coupling.", "The remaining notes are on the crystal's structure and ground state.", "A real form can lie above another if it is made at high pressure or temperature. DFT can also misrank two forms, as r²SCAN puts rutile above anatase, and hcp Co above bcc.", "With spin–orbit coupling a gap in r²SCAN+rVV10 is usually too narrow, so it needn't be nearer the real one than the gap without."], "caution": "The crystal's structure or ground state is in some doubt; see the notes after the results.", "structure": {"cell": {"a": 4.597, "c": 7.575}, "sites": [["In", "2b", "1/3", "2/3", 0], ["Sb", "2b", "1/3", "2/3", 0.3737]], "relaxed_in": "r²SCAN+rVV10", "starting_structure": "a calculated one from the Materials Project"}, "values": {"highest_mode_slope_cm-1_per_GPa": 5.0, "highest_mode_gruneisen_parameter": 1.28, "least_gruneisen_parameter_of_modes_from_50_cm-1": 0.6, "modes": [{"frequency_cm-1": 30, "symmetry": "E2", "allowed_in": "Raman", "gruneisen_parameter": null, "slope_cm-1_per_GPa": null, "kinetic_energy_and_motion": "In 51%, Sb 49%"}, {"frequency_cm-1": 130, "symmetry": "B1", "allowed_in": "neither Raman nor infrared", "gruneisen_parameter": 0.6, "slope_cm-1_per_GPa": 1.7, "kinetic_energy_and_motion": "In 53%, Sb 47%"}, {"frequency_cm-1": 161, "symmetry": "B1", "allowed_in": "neither Raman nor infrared", "gruneisen_parameter": 1.7, "slope_cm-1_per_GPa": 6.0, "kinetic_energy_and_motion": "Sb 53%, In 47%"}, {"frequency_cm-1": 173, "symmetry": "E2", "allowed_in": "Raman", "gruneisen_parameter": 1.52, "slope_cm-1_per_GPa": 5.8, "kinetic_energy_and_motion": "Sb 51%, In 49%; stretches In–Sb"}, {"frequency_cm-1": 177, "symmetry": "A1", "allowed_in": "Raman and infrared", "gruneisen_parameter": 1.33, "slope_cm-1_per_GPa": 5.2, "kinetic_energy_and_motion": "In 51%, Sb 49%; stretches In–Sb"}, {"frequency_cm-1": 179, "symmetry": "E1", "allowed_in": "Raman and infrared", "gruneisen_parameter": 1.28, "slope_cm-1_per_GPa": 5.0, "kinetic_energy_and_motion": "In 51%, Sb 49%; stretches In–Sb"}], "bulk_modulus_GPa": 45, "percent_change_of_axes_for_1_percent_of_volume": {"a": 0.34, "c": 0.32}}, "measured": ["Measured on InSb (zincblende, F-43m): bulk modulus 47 GPa.", "Measured on InSb (zincblende, F-43m): bulk modulus 47.4 GPa.", "Measured on InSb (phase not stated): bulk modulus 46.9 GPa (298 K, cubic, from single-crystal elastic constants)."], "ground_state": {"method": "r²SCAN+rVV10", "program": "dft", "energy_above_hull_meV_per_atom": 9, "magnetic_order": "none"}, "notes_on_the_results": {"notes": ["A separate calculation of its harmonic spectrum, by frozen waves, found no imaginary mode at its own wavevectors.", "The remaining notes are on the crystal's structure and ground state.", "The crystal lies 9 meV per atom above another structure of this formula, a measured one (COD 9008853) in space group F-43m.", "In r²SCAN+rVV10, a gap as narrow as this crystal's is often half the real one, or less."]}, "run_times": {"this_property": ["r²SCAN+rVV10 relaxation in a fixed cell, 5 runs (4 atoms, 320 k-points): from 7 s (1 step) to 13 s (2 steps) on 4 vCPUs, summing to 52 s.", "r²SCAN+rVV10 finite-difference Γ-point phonons with their ground state, 4 runs (4 atoms): from 18 s (320 k-points) to 52 s (1,352 k-points) on 16 vCPUs (AMD EPYC), summing to 2.6 min.", "Together these used 46 vCPU-minutes."]}}